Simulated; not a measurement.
{"material": "amorphous SiO₂/largely crystalline HfO₂ with an oxide layer of 75% B and 25% Hg", "family": "dipole layers between amorphous silica and largely crystalline hafnia", "design": {"dopant": "Hg", "codopant": "B", "share": 75}, "added_cations_1e14_per_cm2": {"B": 5.44, "Hg": 1.81}, "method": "Learned potentials made this structure. NEP89 quenched the two films, and PET-MAD relaxed them, and then, with every mass set to 25 u, melted the middle of the stack at 5000 K, held it at 3200 K for 4.5 ps, cooled it to 1400 K in 9 ps and then to 100 K, and relaxed it. r²SCAN at 500 eV (PAW, Γ point, dipole correction) then relaxed it for up to 12 steps, towards 0.12 eV/Å. Atoms tagged 0 stayed where the potentials put them, and those tagged 2 moved as one body. The undoped stacks' and crystalline oxides' values were calculated beforehand in the DFT code, with the same PAW files. A threshold shift is the vacuum step of a blank, which is the same stack with a layer of HfO₂, less this stack's.", "check_against_measurements": "This method missed its check: for six elements, differences between mean shifts were 0.32 V off, where 0.25 was allowed and predicting no change gives 0.44. That supports a large change's direction, and not its size. The other quantities are unchecked. No measured shift was compared for B. No measured shift was compared for Hg.", "limits": "There is no silicon channel, gate metal or fixed charge, and the layer was put at the interface by hand. The potentials have no explicit long-range electrostatics. PET-MAD's energies favour large dipoles more than r²SCAN's do, so it probably exaggerates differences between layers. The slab's free faces can set its gap. The melt's height is fixed by an assumed volume for each oxide, which the added thickness mostly repeats.", "note": "This is one small glass. Its step scatters from glass to glass by 0.6 to 1.2 V, depending on the layer, so only the mean of many is a prediction. A state's shares are as the DFT code divides it among the atoms, and another division would give other shares.", "zero_of_the_shifts": "The blank only adds HfO₂ to HfO₂, which should shift nothing, yet its vacuum step lies 0.26 ± 0.05 V from that of the stack with no layer, for an unknown cause. So the zero of these shifts is unsure by about that much, and those from the blank were mostly more negative than the measured ones.", "threshold_shift_of_all_cells_V": {"mean": -0.563, "standard_error": 0.1, "cells": 96, "mean_from_the_stack_with_no_layer": -0.303}, "r2SCAN": {"vacuum_step_hafnia_less_silica_eV": -0.461, "slab_gap_eV": 1.883, "highest_filled_state_shares": {"Si": 0.0, "O": 0.94, "Hf": 0.05, "B": 0.0, "Hg": 0.0}, "lowest_empty_state_shares": {"Si": 0.01, "O": 0.46, "Hf": 0.03, "B": 0.03, "Hg": 0.47}, "threshold_shift_V": -0.786, "largest_force_left_eV_per_angstrom": 1.334, "dopants": {"B": {"effective_coordination_number": 2.98, "oxygen_bond_angstrom": 1.372, "share_of_its_oxygens_on_Si": 0.44, "share_of_its_oxygens_on_Hf": 0.44}, "Hg": {"effective_coordination_number": 2.18, "oxygen_bond_angstrom": 2.091, "share_of_its_oxygens_on_Si": 0.75, "share_of_its_oxygens_on_Hf": 0.5}}, "Si_O_Si_bridges": 41, "oxygens_on_one_Si": 14, "O_O_bonds": 0}, "structure_from_the_learned_potentials": {"cell_angstrom": [10.5, 10.5, 29.0], "elements": "Si O O O O O O Si O Si O O Si O Si Si O O O O O O O Si O Si Si Si O Si O O Si O Si O O O Si Si O O O O O O Si Si O O O O O O Si Si O O O O O Si Si O O O O Si O Si O Si Hf O O Hf O O Hf Hf Hf O O Hf O O Hf O O O O O O Hf Hf O O Hf O O O O O O O O Hf O O Hf O O Hf Hf O O Hf O O O O O O Hf O Hf O O O Hf O O O Hf Hf Hf Hf O O O O O Hf Hf O O B O Hg O B O O O B O B B O O Hg O B", "tags": "1110101010101110100110010101011000111110100101100001110011010011010000012111122211122211212122121112111211122212212212112221211112122121212122221111111111111111111", "positions_angstrom": [[9.75, 5.67, 12.008], [2.464, 0.177, 11.469], [2.888, 5.605, 12.053], [4.388, 4.452, 6.321], [3.48, 8.137, 11.092], [7.135, 4.186, 6.254], [1.901, 1.577, 17.748], [8.097, 5.47, 6.63], [8.32, 5.011, 12.469], [2.338, 1.19, 6.066], [6.431, 1.363, 10.057], [5.652, 2.505, 7.699], [5.808, 6.297, 9.263], [7.229, 6.621, 9.967], [2.068, 4.38, 12.727], [0.326, 8.301, 8.691], [0.343, 7.582, 14.894], [5.387, 7.601, 8.299], [7.51, 8.94, 7.232], [7.163, 1.041, 12.637], [5.101, 6.913, 12.759], [2.685, 3.723, 8.034], [7.8, 0.941, 7.823], [2.388, 3.269, 15.533], [9.202, 10.196, 5.677], [6.209, 1.848, 11.602], [0.176, 9.542, 6.008], [4.0, 6.681, 11.613], [9.549, 5.746, 5.929], [3.191, 1.666, 11.397], [2.856, 7.664, 15.312], [5.148, 8.707, 6.037], [6.307, 1.23, 8.47], [0.181, 9.492, 7.622], [2.182, 9.049, 11.371], [9.666, 7.255, 12.273], [9.342, 7.868, 9.264], [4.656, 6.022, 10.31], [8.74, 6.348, 9.432], [5.132, 10.328, 6.293], [0.51, 4.851, 12.596], [1.743, 5.409, 6.093], [5.978, 4.854, 8.535], [3.205, 3.891, 16.788], [0.517, 6.892, 7.9], [3.457, 1.96, 9.809], [6.02, 8.099, 13.377], [0.481, 6.482, 6.326], [0.49, 7.967, 5.541], [2.345, 2.781, 5.608], [3.814, 0.568, 5.748], [9.413, 9.915, 11.656], [1.246, 8.771, 9.98], [2.335, 2.893, 12.046], [2.765, 4.144, 6.463], [6.256, 7.944, 6.968], [9.734, 5.515, 10.391], [1.581, 9.945, 15.026], [8.501, 5.274, 8.205], [4.675, 1.645, 12.033], [6.557, 0.323, 5.631], [7.849, 10.387, 6.561], [8.879, 8.676, 12.534], [1.688, 8.529, 12.824], [1.267, 0.123, 5.436], [0.868, 2.365, 9.633], [5.297, 0.058, 7.919], [2.272, 2.344, 8.779], [1.971, 1.234, 7.649], [5.749, 4.013, 7.145], [7.004, 6.656, 6.35], [1.669, 8.434, 14.487], [9.934, 2.311, 23.129], [4.365, 5.798, 17.594], [10.042, 3.937, 19.6], [0.809, 5.679, 19.414], [1.901, 9.152, 17.77], [3.536, 4.059, 23.555], [2.094, 7.558, 22.034], [4.685, 5.808, 23.122], [8.517, 4.171, 18.35], [7.086, 5.798, 17.848], [4.535, 7.78, 18.984], [9.932, 5.81, 23.137], [5.934, 5.809, 21.537], [5.976, 0.558, 23.503], [0.911, 2.286, 19.297], [2.011, 4.041, 19.9], [8.785, 7.561, 23.564], [2.56, 4.256, 14.249], [8.788, 0.567, 23.563], [1.954, 0.532, 20.031], [8.786, 4.059, 23.559], [4.683, 9.305, 23.127], [0.808, 9.457, 19.434], [0.684, 9.303, 21.552], [7.031, 4.16, 19.926], [5.728, 5.935, 19.256], [8.835, 2.716, 12.477], [0.727, 4.061, 23.502], [7.014, 7.559, 19.844], [8.879, 7.703, 16.164], [3.026, 1.828, 15.252], [3.212, 9.307, 21.74], [9.452, 9.045, 18.701], [0.784, 3.266, 15.796], [5.947, 9.491, 15.666], [8.463, 2.311, 21.74], [0.728, 0.56, 23.502], [7.349, 7.56, 22.03], [9.468, 6.149, 18.731], [3.536, 7.558, 23.554], [9.935, 9.309, 23.139], [3.033, 7.495, 17.312], [8.462, 9.312, 21.753], [3.208, 5.808, 21.738], [8.59, 0.563, 18.221], [0.691, 2.309, 21.546], [7.38, 2.307, 18.1], [7.188, 0.475, 19.916], [0.682, 5.813, 21.55], [3.215, 2.307, 21.745], [5.977, 4.065, 23.502], [5.882, 2.242, 19.419], [3.537, 0.556, 23.558], [5.674, 9.413, 19.361], [4.764, 3.838, 18.672], [10.037, 0.765, 19.524], [6.917, 9.315, 17.732], [7.35, 0.561, 22.035], [1.566, 7.58, 19.98], [8.461, 5.811, 21.749], [5.976, 7.555, 23.498], [8.285, 7.574, 17.995], [7.347, 4.061, 22.03], [2.608, 0.289, 16.472], [4.683, 2.308, 23.134], [7.08, 0.564, 15.467], [5.937, 2.315, 21.552], [9.217, 0.222, 16.373], [0.726, 7.56, 23.512], [5.937, 9.304, 21.545], [2.098, 4.058, 22.029], [2.1, 0.557, 22.031], [1.687, 6.177, 17.725], [4.286, 9.648, 16.712], [8.329, 1.586, 13.116], [6.455, 7.678, 14.912], [10.358, 0.891, 10.61], [9.177, 4.26, 16.414], [9.586, 8.069, 15.081], [5.235, 9.467, 13.765], [9.928, 2.475, 17.645], [9.041, 8.923, 14.141], [4.06, 4.456, 17.634], [4.756, 0.657, 19.108], [8.446, 0.6, 15.332], [7.932, 3.732, 12.216], [7.277, 8.378, 12.367], [6.679, 3.422, 11.74], [6.587, 4.827, 15.062], [8.998, 1.184, 14.212], [10.146, 3.311, 16.527]]}, "structure_after_r2SCAN": {"cell_angstrom": [10.5, 10.5, 29.0], "elements": "Si O O O O O O Si O Si O O Si O Si Si O O O O O O O Si O Si Si Si O Si O O Si O Si O O O Si Si O O O O O O Si Si O O O O O O Si Si O O O O O Si Si O O O O Si O Si O Si Hf O O Hf O O Hf Hf Hf O O Hf O O Hf O O O O O O Hf Hf O O Hf O O O O O O O O Hf O O Hf O O Hf Hf O O Hf O O O O O O Hf O Hf O O O Hf O O O Hf Hf Hf Hf O O O O O Hf Hf O O B O Hg O B O O O B O B B O O Hg O B", "tags": "1110101010101110100110010101011000111110100101100001110011010011010000012111122211122211212122121112111211122212212212112221211112122121212122221111111111111111111", "positions_angstrom": [[9.651, 5.781, 12.016], [2.375, 0.297, 11.476], [2.706, 5.784, 11.848], [4.388, 4.452, 6.321], [3.469, 8.294, 11.031], [7.135, 4.186, 6.254], [1.517, 1.929, 17.519], [8.097, 5.47, 6.63], [8.213, 5.088, 12.481], [2.338, 1.19, 6.066], [6.365, 1.422, 10.059], [5.652, 2.505, 7.699], [5.806, 6.303, 9.239], [7.22, 6.624, 9.958], [1.981, 4.567, 12.619], [0.326, 8.301, 8.691], [0.152, 7.99, 14.875], [5.387, 7.601, 8.299], [7.51, 8.94, 7.232], [7.116, 1.151, 12.562], [4.935, 7.019, 12.717], [2.685, 3.723, 8.034], [7.8, 0.941, 7.823], [2.193, 3.671, 15.389], [9.202, 10.196, 5.677], [6.097, 1.944, 11.563], [0.176, 9.542, 6.008], [3.898, 6.797, 11.498], [9.549, 5.746, 5.929], [3.108, 1.783, 11.413], [2.688, 8.007, 15.253], [5.148, 8.707, 6.037], [6.307, 1.23, 8.47], [0.181, 9.492, 7.622], [2.142, 9.172, 11.31], [9.505, 7.361, 12.31], [9.341, 7.874, 9.264], [4.643, 6.083, 10.292], [8.72, 6.367, 9.402], [5.132, 10.328, 6.293], [0.404, 4.986, 12.64], [1.743, 5.409, 6.093], [5.978, 4.854, 8.535], [2.936, 4.248, 16.709], [0.517, 6.892, 7.9], [3.438, 2.005, 9.835], [5.874, 8.259, 13.166], [0.481, 6.482, 6.326], [0.49, 7.967, 5.541], [2.345, 2.781, 5.608], [3.814, 0.568, 5.748], [9.28, 9.987, 11.407], [1.221, 8.832, 9.962], [2.276, 3.06, 12.015], [2.765, 4.144, 6.463], [6.256, 7.944, 6.968], [9.673, 5.549, 10.424], [1.422, 10.285, 14.775], [8.501, 5.274, 8.205], [4.59, 1.73, 12.076], [6.557, 0.323, 5.631], [7.849, 10.387, 6.561], [8.732, 8.825, 12.35], [1.588, 8.619, 12.731], [1.267, 0.123, 5.436], [0.847, 2.426, 9.596], [5.297, 0.058, 7.919], [2.272, 2.344, 8.779], [1.971, 1.234, 7.649], [5.749, 4.013, 7.145], [7.004, 6.656, 6.35], [1.52, 8.729, 14.366], [9.654, 2.761, 22.944], [4.107, 6.166, 17.489], [9.714, 4.367, 19.546], [0.532, 6.1, 19.267], [1.689, 9.565, 17.604], [3.256, 4.51, 23.371], [1.814, 8.008, 21.849], [4.404, 6.258, 22.937], [8.245, 4.606, 18.262], [6.826, 6.215, 17.686], [4.276, 8.204, 18.827], [9.652, 6.26, 22.953], [5.654, 6.259, 21.352], [5.696, 1.008, 23.318], [0.643, 2.758, 19.123], [1.733, 4.482, 19.687], [8.504, 8.011, 23.38], [2.561, 4.606, 14.126], [8.508, 1.017, 23.379], [1.666, 1.009, 19.824], [8.505, 4.509, 23.374], [4.403, 9.756, 22.943], [0.549, 9.905, 19.251], [0.404, 9.753, 21.368], [6.771, 4.61, 19.73], [5.476, 6.359, 19.129], [8.784, 2.804, 12.131], [0.447, 4.512, 23.317], [6.754, 7.982, 19.663], [8.674, 8.322, 16.085], [2.802, 2.214, 15.138], [2.932, 9.757, 21.555], [9.157, 9.466, 18.658], [0.561, 3.808, 15.487], [5.809, 9.831, 15.534], [8.183, 2.761, 21.555], [0.448, 1.01, 23.317], [7.069, 8.01, 21.846], [9.244, 6.513, 18.428], [3.256, 8.008, 23.37], [9.655, 9.76, 22.954], [2.748, 7.838, 17.243], [8.182, 9.762, 21.568], [2.928, 6.259, 21.554], [8.26, 0.917, 18.105], [0.41, 2.759, 21.362], [7.167, 2.744, 17.95], [6.891, 0.885, 19.726], [0.402, 6.263, 21.366], [2.935, 2.757, 21.561], [5.697, 4.515, 23.318], [5.626, 2.654, 19.26], [3.256, 1.006, 23.374], [5.385, 9.838, 19.214], [4.475, 4.215, 18.583], [9.745, 1.264, 19.293], [6.645, 9.664, 17.553], [7.07, 1.011, 21.851], [1.305, 8.021, 19.753], [8.181, 6.261, 21.564], [5.696, 8.005, 23.313], [8.055, 8.017, 17.912], [7.067, 4.512, 21.846], [2.351, 0.637, 16.273], [4.403, 2.758, 22.95], [6.901, 0.922, 15.343], [5.657, 2.765, 21.367], [9.042, 0.658, 16.297], [0.446, 8.011, 23.327], [5.657, 9.754, 21.36], [1.818, 4.508, 21.845], [1.819, 1.007, 21.847], [1.423, 6.507, 17.56], [4.136, 10.183, 16.443], [8.273, 1.773, 12.934], [6.339, 7.812, 14.707], [10.298, 0.927, 10.413], [8.761, 4.604, 16.005], [9.422, 8.572, 14.972], [5.134, 9.619, 13.618], [9.756, 3.2, 17.422], [8.844, 9.277, 13.937], [3.768, 4.837, 17.563], [4.489, 1.081, 18.932], [8.282, 1.01, 15.234], [7.844, 3.832, 12.061], [7.134, 8.489, 12.182], [6.531, 3.539, 11.754], [7.534, 6.082, 15.112], [8.874, 1.598, 14.145], [9.933, 3.824, 16.215]]}, "run_times": ["melt and quench of 2 cells with the learned potential PET-MAD, 64 runs (163 atoms): 2,008 to 6,392 s each on 4 vCPUs (AMD EPYC, Intel Xeon).", "r²SCAN relaxation, 120 runs (163 atoms): 135 to 1,587 s each on 16 vCPUs (AMD EPYC, Intel Xeon).", "HSE06 single point, 3 runs (163 atoms): 745 to 1,022 s each on 16 vCPUs (Intel Xeon)."]}